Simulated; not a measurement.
{"formula": "PbCuAsS3", "space_group": "Pmn2_1", "property": "the gap's shift by zero-point motion and by warming, and its slope", "method": {"name": "the gap with temperature, starting from the crystal as relaxed in r²SCAN", "program": "VASP 6.6.1; our DFT code; the learned potential PET-OMAD; the learned potential PET-MAD", "settings": {"functional": "r2SCAN"}, "run_in": "r²SCAN", "in_general": "Second-order perturbation theory (Allen, Heine and Cardona, non-adiabatic) shifts the ground state's band edges by PBEsol's or r²SCAN's harmonic phonons, corrected for long polar waves. Thermal expansion comes from a learned potential, which relaxes the crystal itself, and its effect from the ground state's method. Anharmonicity, spin–orbit coupling and excitons are omitted. PBE's zero-point shifts mostly lie within 25% of measured ones (Miglio and others, 2020), and slopes are usually too gentle. A run that names no functional takes r²SCAN where the tool allows that for the crystal, and otherwise PBEsol. In our tests on 15 crystals, r²SCAN's zero-point shifts were 40% over measured ones at the median. PBEsol's shifts are ABINIT's or Quantum ESPRESSO 7.5's, with our own pseudopotentials. r²SCAN's are VASP's, from displaced supercells. Our scripts join the sums and work out α, the expansion, supercells' force constants and, outside ABINIT, the longest waves."}, "values": {"zero-point_shift_of_the_gap_with_r²SCAN's_phonons_in_meV": null, "shift_of_the_gap_at_300_K_from_the_static_crystal's_with_r²SCAN's_phonons_in_meV": null, "change_of_the_gap_with_temperature_near_300_K_with_r²SCAN's_phonons_in_meV/K": null, "change_of_the_gap_with_temperature_near_300_K_at_a_fixed_lattice_with_r²SCAN's_phonons_in_meV/K": -0.412, "zero-point_shift_of_the_gap_at_a_fixed_lattice_with_r²SCAN's_phonons_in_meV": -87, "shift_of_the_gap_at_300_K_at_a_fixed_lattice_with_r²SCAN's_phonons_in_meV": -176, "band_gap_at_300_K_with_r²SCAN's_phonons_in_eV": null, "Fröhlich_coupling_α_of_the_more_strongly_coupled_carrier_with_r²SCAN's_phonons": 1.8}, "structure": {"cell": {"a": 7.615, "b": 8.148, "c": 8.954}, "sites": [["Pb", "2a", 0, 0.0485, 0], ["Pb", "2a", 0, 0.419, 0.308], ["Cu", "4b", 0.239, 0.226, 0.7304], ["As", "2a", 0, -0.0002, 0.4667], ["As", "2a", 0, 0.5671, 0.8814], ["S", "2a", 0, 0.2472, 0.5828], ["S", "2a", 0, 0.7177, 0.1], ["S", "4b", 0.2249, 0.0467, 0.3039], ["S", "4b", 0.2279, 0.3953, 0.9373]], "relaxed_in": "r²SCAN", "starting_structure": "a measured one from the Crystallography Open Database"}, "notes_on_the_results": {"notes": ["The gap with temperature, by the non-adiabatic theory of Allen, Heine and Cardona in VASP, with r²SCAN's electrons and harmonic phonons in the ground state's own cell. Between the ground state's band edges this calculation has a gap of 1.05 eV.", "At a fixed lattice, zero-point motion moves the valence edge (at Γ) by +38 meV and the conduction edge (at a point near k = (0, 0.18, 0)) by −49, and so the gap by −87. At 300 K these are +69, −107 and −176 meV.", "For comparison, the long-range field of polar phonons alone would bind a hole by 35 meV (α = 1.8, with ⟨√m⟩² = 1 electron masses), and an electron by 24 meV (α = 1.2, with ⟨√m⟩² = 0.45 electron masses). That is Fröhlich's αħω, with ε∞ = 8.4, ε₀ = 18.3 and a mean polar phonon of 20 meV. The Born charges and ε∞ are by perturbation theory in our DFT code, with r²SCAN.", "The phonons' mean energy is 21 meV. The atoms' root mean square displacements along one axis at 0 and 300 K are, in pm: S 5.5 and 12.1; Cu 5.4 and 13.5; As 4.7 and 12.3; Pb 4.1 and 13.4.", "The thermal expansion is by the quasi-harmonic approximation to first order, in the learned potential PET-OMAD, on a structure that the potential relaxed and DFT didn't. Put on the ground state's own cell, it changes the volume by +0.32% at 0 K and +0.56% at 300 K, by which temperature it has changed a by +2.04%, b by +0.72% and c by −2.16%. In r²SCAN that moves the gap by −1 and +9 meV, with a slope of +0.087 meV/K near 300 K. A second learned potential, PET-MAD, gives its own expansion, likewise of a structure that it relaxed, by which the gap in r²SCAN moves by −3 and −9 meV, with a slope of −0.023 meV/K. The two potentials differ too much for either to be trusted.", "At a fixed lattice, the gap changes by −0.412 meV/K near 300 K. With the expansion's −1 and +9 meV, its shifts at 0 and 300 K would be −88 and −167 meV, with a slope of −0.325 meV/K, but those totals count as no value.", "The phonons were calculated in one supercell, of 48 atoms and with one wave vector for its electrons, and interpolated to a mesh of 10×10×8, with a correction for longer polar waves. Halving that mesh moves the shifts at 0 and 300 K by 20 and 4 meV, and the slope by 0.07 meV/K. The sum's broadening, of 20 meV, makes the polar phonons' part of the slope a tenth or two too steep. The interpolation has the atoms' dipoles but not their quadrupoles, which overstates the piezoelectric coupling to sound, and can steepen the gap's fall by a few hundredths of a meV/K. Spin–orbit coupling is left out, which with Pb can change an edge and its shift."]}, "run_times": {"this_calculation": ["Our DFT code, r²SCAN single point (24 atoms, 54 k-points): 35 s on 4 vCPUs (AMD EPYC).", "Our DFT code, r²SCAN single point, 7 runs (24 atoms, 72 k-points): 13 to 44 s each on 16 vCPUs, summing to 3.0 min.", "Our DFT code, r²SCAN DFPT permittivity and Born charges with their ground state (24 atoms, 54 k-points, 360-point k-mesh for the field's response in a reduced basis): 10 min on 32 vCPUs (AMD EPYC).", "The learned potential PET-OMAD, relaxation, and quasi-harmonic phonons in supercells (24-atom unit cell): 5.6 min on 4 vCPUs (Intel Xeon).", "Our DFT code, r²SCAN single point with band energies, 7 runs (24 atoms, 3×3×3 k-mesh): from 23 s to 65 s (both of those: bands at 35 k-points) on 16 vCPUs, summing to 4.7 min.", "Our DFT code, r²SCAN single point with band energies, 2 runs (24 atoms, 3×3×3 k-mesh): 45 s (bands at 1 k-point) and 55 s (bands at 7 k-points) on 4 vCPUs (Intel Xeon).", "The learned potential PET-MAD, relaxation, and quasi-harmonic phonons in supercells (24-atom unit cell): 6.1 min on 4 vCPUs (Intel Xeon)."]}}